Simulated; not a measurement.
{"formula": "AlPO4", "space_group": "P2_1", "property": "electronic permittivity and Born charges", "method": {"name": "HSE06 perturbation theory, with the ions held, on the structure from r²SCAN", "program": "dft", "known_error": "In our tests of HSE06 on 19 crystals without moments, the electronic permittivity was typically 2% from the measured one, and at worst 35% too low."}, "notes": ["The indices and the reflectance, at normal incidence, hold well below the gap and above the vibrations, and the polarisability is by Clausius and Mossotti's relation. A single permittivity is a mean over directions, and the single index and the reflectance follow from the mean electronic permittivity. The principal indices are listed lowest first, and the birefringence is their spread.", "Tensors have x along a and y in the plane of a and b, and a Born tensor is that of the atom at its site's listed position, with a row for each direction of the field. An element's sites are numbered in the structure's order.", "The structure's stability wasn't tested in HSE06.", "The remaining notes are on the crystal's structure and ground state.", "A real form can lie above another if it is made at high pressure or temperature. DFT can also misrank two forms, as r²SCAN puts rutile above anatase, and hcp Co above bcc.", "The gap in r²SCAN is typically 20 to 30% too narrow, by our tests."], "caution": "The crystal's structure or ground state is in some doubt; see the notes after the results.", "structure": {"cell": {"a": 4.982, "b": 8.299, "c": 5.09, "beta": 119.03}, "sites": [["Al", "2a", 0.0743, 0, 0.3319], ["P", "2a", 0.2536, 0.6258, 0.3234], ["O", "2a", 0.0687, 0.5162, 0.418], ["O", "2a", 0.1501, 0.7994, 0.308], ["O", "2a", 0.203, 0.5718, 1.0158], ["O", "2a", 0.4049, 0.1149, 0.4502]], "relaxed_in": "r²SCAN", "starting_structure": "a calculated one from the Materials Project"}, "values": {"electronic_permittivity": 2.06, "refractive_index": 1.44, "principal_refractive_indices": [1.435, 1.437, 1.438], "birefringence": 0.003, "reflectance_below_the_gap": 0.032, "electronic_polarisability_Å3_per_formula_unit": 5.75, "electronic_permittivity_tensor": [[2.06, 0, 0], [0, 2.07, 0], [0, 0, 2.06]], "born_charges_e": [{"site": "Al", "mean": 2.89, "tensor": [[2.88, 0.11, -0.21], [-0.29, 2.92, 0.07], [0.19, 0, 2.87]]}, {"site": "P", "mean": 3.57, "tensor": [[3.55, 0.15, 0.24], [-0.33, 3.62, -0.04], [-0.18, -0.01, 3.55]]}, {"site": "O1", "mean": -1.6, "tensor": [[-2.12, -0.55, 0.62], [-0.55, -1.34, 0.29], [0.6, 0.27, -1.36]]}, {"site": "O2", "mean": -1.66, "tensor": [[-1.12, 0.37, -0.01], [0.57, -2.88, 0], [0, 0.01, -0.99]]}, {"site": "O3", "mean": -1.6, "tensor": [[-1.08, 0.04, 0.12], [0.05, -1.15, -0.52], [0.14, -0.52, -2.56]]}, {"site": "O4", "mean": -1.6, "tensor": [[-2.12, -0.35, -0.77], [-0.37, -1.17, -0.24], [-0.75, -0.22, -1.52]]}]}, "measured": ["Measured on AlPO4 (P3221): electronic permittivity 2.35 (along c, optical value quoted from Weber's handbook).", "Measured on AlPO4 (P3221): electronic permittivity 2.32 (in the basal plane, optical value quoted from Weber's handbook).", "Measured on AlPO4 (berlinite, P3121): refractive index 1.524 (mean of ordinary and extraordinary indices, wavelength not clearly stated)."], "ground_state": {"method": "r²SCAN", "program": "dft", "energy_above_hull_meV_per_atom": 10, "magnetic_order": "none"}, "notes_on_the_results": {"notes": ["The remaining notes are on the crystal's structure and ground state.", "The crystal lies 10 meV per atom above another structure of this formula, a measured one (COD 9010367) in space group P3_121."]}, "run_times": {"this_property": ["HSE06 single point (12 atoms, 18 k-points): 5 s on 16 vCPUs (AMD EPYC).", "HSE06 DFPT permittivity and Born charges with their ground state (12 atoms, 18 k-points, further k-points of its own for the field's response): 45 s on 16 vCPUs (Intel Xeon).", "Together these used 13 vCPU-minutes."]}}